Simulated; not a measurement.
{"property": "formation energy and charge levels of a defect in a 2D semiconductor or insulator", "host": "monolayer PtS₂ (1T)", "formula": "PtS2", "defect": "an adatom of K", "symbol": "K_ad", "series": ["Adatoms on monolayer PtS₂, with what is put in changing", "Monolayers with K as an adatom, with the host changing"], "method": "Plane-wave PAW DFT in our DFT code, on a free-standing monolayer that repeats only in its plane, with no symmetry and no vibrations. r²SCAN+rVV10 made 86 rough relaxations in a cell of 36 sites at one k-point, from different sites, remade bonds, random moves and net spins, and from the lowest neutral shapes among 120 relaxations in the learned potential PET-MAD and in another. r²SCAN+rVV10 relaxed the lowest few at each charge in the main cell of 75 sites at Γ, and HSE06, which has no dispersion here, relaxed the lowest few of those, and each charge's shape at the next. r²SCAN+rVV10 also tried HSE06's lowest. rev-vdW-DF2 relaxed only r²SCAN+rVV10's lowest, or failing that HSE06's. Each of these three functionals has its own lattice, which is held. Forces were brought under 0.025 eV/Å. The charges from −2 to +2 were tried. The screened hybrid is a single point on HSE06's structure. It is r²SCAN with a share of exact exchange that follows the sheet's calculated screening, from 7% at short range to 100% at long range. Spin–orbit coupling is only in the values that name it, which are single points with any moment along the normal. Each listed charge's lowest state in the main cell was tested by our DFT code's search for lower electronic states. A charged cell is corrected to a lone defect by our own form of the dielectric-slab correction (after Komsa and others, Phys. Rev. X 4, 031044), with r²SCAN+rVV10's static polarisabilities and the far atoms' potentials.", "lab_check_and_known_error": "This kind missed its lab check for levels, sites and ionisation energies, and passed it for the type of doping. The levels were measured by tunnelling in Mo and W dichalcogenides on substrates, while these sheets are free, and are themselves uncertain by 0.1 to 0.35 eV. With spin–orbit shifts added, HSE06's one-electron levels missed 21 measured depths by 0.30 eV on average (14% of the gap, against a mark of 10%), mostly by being shallower, and ordered 87% of clearly different pairs rightly. Its charge transition levels missed 12 by 0.29 eV (15%), the screened hybrid's by 0.27 (14%), and both ordered only 55% rightly. HSE06 had the measured type of doping in 24 of 26 cases, and the site, shape or spin in 10 of 14, some of them measured on thicker crystals, and two hosts' ionisation energies missed by 3% on average. Before doubtful measurements were set aside those were 25 of 29, 10 of 15 and, for three hosts, 6%. No formation energy was checked against a measurement. In r²SCAN+rVV10, and mostly in Mo and W dichalcogenides, a cell about twice as large moved formation energies and levels by 0.02 eV on average (under 1% of the mean energy or gap), though a shallow carrier's can move by 0.2. In that functional VASP repeated 49 formation energies to 0.02 eV on average (0.7% of their mean size), and 99 levels to under 0.01 eV (0.3% of the gap). In 59 cases from across this kind, a search with three times the starts found an HSE06 state that was over 0.1 eV lower (4% of a typical gap) at 10 of 195 charges, by up to 0.85 eV, though at none in a Mo or W dichalcogenide.", "definitions": "A defect counts as named while its guests stay near their sites and no other atom leaves its own by most of a bond. Other defects of the same atoms, such as swaps, weren't searched in full. Charge transition levels are thermodynamic, between the lowest shapes and spins found at each charge, and include the weakly screened energy of charging a sheet in vacuum. Of the band gaps, only the screened hybrid's and G₀W₀'s have that energy too, so a level just beyond another method's edge (a negative depth) can be inside a free sheet's gap. The screened hybrid's depths can be a few tenths of an eV too large, as its gap is mostly wider than G₀W₀'s and lacks spin–orbit coupling. A substrate or a dielectric would narrow the gap, and make donors and acceptors shallower. A carrier spreads over the cell if its mean weight on the outer half of the atoms is over 60% of that on all. A charge that is only such a carrier isn't counted, and a method that doesn't hold a charge has no value for its levels. A defect that is positive at mid-gap acts as a donor, and one that is negative as an acceptor, while a neutral one may still be a deep trap. There two charges are given where a level lies within 0.1 eV, and a neutral defect's spread carrier counts as given up. The screening length is 2π times the in-plane polarisability. One-electron levels are Kohn–Sham eigenvalues above that method's valence band, aligned by the far atoms with no charge correction. They're among the ten bands on either side of the last filled one, less those that spread over the cell. Without spin or spin–orbit coupling each holds two electrons. HSE06's solid reservoirs have r²SCAN+rVV10's cells, which are scaled to its own minimum unless they hold layers, chains or molecules. In a limit that is rich in one of the host's elements, the monolayer sets the other's, and no further compound is considered. A method in which the monolayer is unstable against its elements has no such limits. Heights count from the bent sheet, and nearest atoms are in Å from the defect's middle, with z along the normal. Moments are Hirshfeld's. A small v is a vacancy.", "notes": ["HSE06 suits metals poorly, so its formation energies that rest on metallic Pt are less sure, though the levels don't rest on that. In HSE06, r²SCAN+rVV10 and rev-vdW-DF2 that metal has a cohesion of about 4.9, 6.1 and 5.9 eV an atom.", "At the charge +2, r²SCAN+rVV10 didn't hold a further hole at the defect.", "In r²SCAN+rVV10 the level to the charge -2 lies well inside the conduction band, and isn't listed.", "In the screened hybrid the charge -1 is stable over less than 0.15 eV, which is within the method's error."], "host_values": {"lattice_constants_Å": {"HSE06": [3.525], "r²SCAN+rVV10": [3.524], "rev-vdW-DF2": [3.551]}, "bonds_in_HSE06_Å": {"Pt–S": [2.38]}, "band_gap_eV": {"HSE06": 2.69, "screened hybrid": 3.16, "r²SCAN+rVV10": 2.06, "rev-vdW-DF2": 1.76, "r²SCAN+rVV10 with spin–orbit coupling": 2.02, "G₀W₀ from r²SCAN, on HSE06's structure": 3.03}, "valence_band_from_the_vacuum_eV": {"HSE06": -7.02, "screened hybrid": -7.26, "r²SCAN+rVV10": -6.68, "rev-vdW-DF2": -6.56, "r²SCAN+rVV10 with spin–orbit coupling": -6.6}, "static_screening_length_in_r²SCAN+rVV10_Å": 37.1, "carriers_trapped_by_the_perfect_sheet": {"about": "In the same cells and methods, the sheet with no defect was searched for a pair of holes or of electrons that traps itself, from joined atoms and broken bonds, and in HSE06 for a single carrier, from a few distortions. A positive depth means that they are lower trapped than in the band, and a negative one that the state is metastable. No barrier to trapping was calculated, and none of this was checked against a measurement.", "states": [{"carriers": "an electron", "structure_in_HSE06": "No bond is made or broken. The largest moment is 0.37 μB, on Pt.", "transition": "(0/-1)", "below_the_conduction_band_eV": {"HSE06": -0.29, "screened hybrid": 0.0}}, {"carriers": "a hole", "structure_in_HSE06": "No bond is made or broken. The largest moment is 0.27 μB, on S.", "transition": "(+1/0)", "above_the_valence_band_eV": {"HSE06": -0.38}}]}, "formation_energy_eV_per_formula_unit": {"HSE06": -1.43, "r²SCAN+rVV10": -1.1, "rev-vdW-DF2": -0.99}}, "formation_energy_when_neutral_eV": {"from bcc K": {"HSE06": -1.19, "r²SCAN+rVV10": -1.44, "rev-vdW-DF2": -1.31}}, "energy_released_as_the_free_neutral_atom_joins_the_sheet_eV": {"HSE06": 2.03, "r²SCAN+rVV10": 2.35, "rev-vdW-DF2": 2.14}, "charge_with_the_Fermi_level_at_mid_gap": {"HSE06": "+1", "screened hybrid": "+1", "r²SCAN+rVV10": "+1", "rev-vdW-DF2": "+1"}, "charges_stable_within_the_gap": {"HSE06": [1, 0], "screened hybrid": [1, 0, -1]}, "charge_transition_levels": [{"transition": "(+1/0)", "from_the_vacuum_eV": {"HSE06": -5.0, "screened hybrid": -5.06, "r²SCAN+rVV10": -5.06, "rev-vdW-DF2": -5.19, "r²SCAN+rVV10 with spin–orbit coupling": -5.04}, "above_the_valence_band_eV": {"HSE06": 2.02, "screened hybrid": 2.21, "r²SCAN+rVV10": 1.62, "rev-vdW-DF2": 1.37, "r²SCAN+rVV10 with spin–orbit coupling": 1.56}, "below_the_conduction_band_eV": {"HSE06": 0.67, "screened hybrid": 0.95, "r²SCAN+rVV10": 0.44, "rev-vdW-DF2": 0.39, "r²SCAN+rVV10 with spin–orbit coupling": 0.46}}, {"transition": "(0/-1)", "caution": "Some of these results are doubtful; see the notes after them.", "from_the_vacuum_eV": {"HSE06": -4.28, "screened hybrid": -4.27, "r²SCAN+rVV10": -4.25, "rev-vdW-DF2": -4.36, "r²SCAN+rVV10 with spin–orbit coupling": -4.21}, "above_the_valence_band_eV": {"HSE06": 2.74, "screened hybrid": 3.0, "r²SCAN+rVV10": 2.43, "rev-vdW-DF2": 2.2, "r²SCAN+rVV10 with spin–orbit coupling": 2.38}, "below_the_conduction_band_eV": {"HSE06": -0.05, "screened hybrid": 0.16, "r²SCAN+rVV10": -0.36, "rev-vdW-DF2": -0.44, "r²SCAN+rVV10 with spin–orbit coupling": -0.37}, "notes_on_the_results": {"caution": ["In the screened hybrid the perfect sheet's own level for trapped electrons is deeper than this one or within 0.2 eV of it, so in this step the defect holds them little better, if at all."]}}], "agreement_of_the_methods": "HSE06, r²SCAN+rVV10 and rev-vdW-DF2 agree on the sign of the formation energy from the elements, and span 0.25 eV, or 17% of the largest. HSE06, screened hybrid, r²SCAN+rVV10 and rev-vdW-DF2 agree on its charge at mid-gap. From the vacuum, the 4 functionals' (+1/0) levels span 0.19 eV, or 7% of HSE06's gap. From the vacuum, the 4 functionals' (0/-1) levels span 0.11 eV, or 4% of HSE06's gap.", "states": [{"charge": 1, "method": "HSE06", "net_spin_μB": 0, "structure": "One K lies 2.61 Å beyond the sheet's outer plane of atoms, in line with a site of Pt along the normal, with 3 S at 3.31 Å and 1 Pt at 3.85 Å.", "Bader_charges_e": ["K +0.93"], "one_electron_levels_in_the_gap_eV": {"HSE06": ["2.66: empty, 58% on S, 40% on Pt"], "r²SCAN+rVV10 with spin–orbit coupling": ["1.99 (×4): empty"]}, "charge_correction_eV": 1.23, "nearest_atoms": ["K 0.00 0.00 3.85", "S 0.00 2.03 1.24", "S -1.76 -1.02 1.24", "S 1.76 -1.02 1.24", "Pt 0.00 0.00 0.00"], "next_states_found": [{"higher_by_eV": {"HSE06": 0.02}, "net_spin_μB": 0, "structure": "One K lies 2.62 Å beyond the sheet's outer plane of atoms, in line with a site of S on the sheet's far side along the normal, with 3 S at 3.32 Å."}]}, {"charge": 0, "method": "HSE06", "net_spin_μB": 1, "structure": "One K lies 2.32 Å beyond the sheet's outer plane of atoms, in line with a site of Pt along the normal, with 3 S at 3.10 and 3.15 (×2) Å and 1 Pt at 3.58 Å.", "largest_moments_μB": ["Pt 0.40", "S 0.22", "S 0.18"], "Bader_charges_e": ["K +0.90"], "one_electron_levels_in_the_gap_eV": {"HSE06": ["0.01: up, filled, 80% on S, 20% on Pt", "1.69: up, filled, 63% on S, 36% on Pt", "0.27: down, filled, 79% on S, 21% on Pt"], "r²SCAN+rVV10 with spin–orbit coupling": ["0.01 (×3): filled", "0.09: filled", "1.72: filled"]}, "nearest_atoms": ["K 0.00 0.00 3.55", "S 1.91 -1.10 1.37", "S -1.82 -0.97 1.18", "S -0.07 2.06 1.18", "Pt -0.03 0.02 -0.02"], "next_states_found": [{"higher_by_eV": {"HSE06": 0.04}, "net_spin_μB": 1, "structure": "One K lies 2.47 Å beyond the sheet's outer plane of atoms, in line with a site of S on the sheet's far side along the normal, with 3 S at 3.12 and 3.17 (×2) Å."}, {"higher_by_eV": {"HSE06": 0.16}, "net_spin_μB": 1, "structure": "One K lies 2.43 Å beyond the sheet's outer plane of atoms, in line with a site of Pt along the normal, with 3 S at 3.17 Å and 1 Pt at 3.68 Å."}]}, {"charge": -1, "method": "HSE06", "net_spin_μB": 0, "structure": "One K lies 2.09 Å beyond the sheet's outer plane of atoms, in line with a site of Pt along the normal, with 3 S at 3.00 and 3.08 (×2) Å and 1 Pt at 3.37 Å. Of the host's atoms, these have drawn apart: Pt–S from 2.38 to 2.97 Å and Pt–S from 2.38 to 3.10 Å. The sheet bends by 0.2 Å across the cell.", "Bader_charges_e": ["K +0.86"], "one_electron_levels_in_the_gap_eV": {"HSE06": ["0.07: filled, 80% on S, 19% on Pt", "0.10: filled, 65% on S, 35% on Pt", "0.22: filled, 60% on S, 40% on Pt", "0.27: filled, 62% on S, 37% on Pt", "0.64: filled, 80% on S, 18% on Pt", "1.49: filled, 61% on S, 38% on Pt"], "r²SCAN+rVV10 with spin–orbit coupling": ["0.05 (×2): filled", "0.14 (×2): filled", "0.34 (×2): filled", "0.55 (×2): filled", "1.53 (×2): filled"]}, "charge_correction_eV": 0.52, "nearest_atoms": ["K 0.00 0.00 3.32", "S 2.14 -1.24 1.62", "S -0.21 2.10 1.08", "S -1.92 -0.87 1.08", "Pt -0.12 0.06 -0.05"]}], "lowest_neutral_shapes_of_the_search": [{"method": "r²SCAN+rVV10, roughly, in the small cell", "above_the_lowest_eV": 0.0, "net_spin_μB": 1, "structure": "One K lies 2.33 Å beyond the sheet's outer plane of atoms, in line with a site of Pt along the normal, with 3 S at 3.08 and 3.11 (×2) Å and 1 Pt at 3.57 Å."}, {"method": "r²SCAN+rVV10, roughly, in the small cell", "above_the_lowest_eV": 0.01, "net_spin_μB": 1, "structure": "One K lies 2.37 Å beyond the sheet's outer plane of atoms, in line with a site of S on the sheet's far side along the normal, with 3 S at 3.11 Å."}], "run_times": ["r²SCAN+rVV10 single point in our DFT code (36 atoms): 13 s on 4 vCPUs (AMD EPYC).", "r²SCAN+rVV10 rough relaxations of the search, up to eight in turn, in our DFT code, 18 runs (37 atoms): 64 to 5,468 s each on 4 vCPUs (AMD EPYC, Intel Xeon).", "relaxations with a learned potential, and not DFT (37 atoms): 3 s on one shared H100.", "relaxations with the learned potential PET-MAD, and not DFT (37 atoms): 80 s on 16 vCPUs (AMD EPYC).", "r²SCAN+rVV10 single point in our DFT code, 5 runs (75 to 76 atoms): 23 to 48 s each on 16 vCPUs (AMD EPYC, Intel Xeon).", "r²SCAN+rVV10 relaxation in our DFT code, 10 runs (76 atoms): 60 to 1,890 s each on 16 vCPUs (AMD EPYC, Intel Xeon).", "HSE06 single point in our DFT code (75 atoms): 12 s on one H200.", "HSE06 relaxation in our DFT code, 10 runs (76 atoms): 10 to 23 s each on one H100.", "HSE06 search for a lower electronic state in our DFT code, 5 runs (76 atoms): 19 to 26 s each on one H100.", "r²SCAN+rVV10 search for a lower electronic state in our DFT code, 5 runs (76 atoms): 135 to 289 s each on 16 vCPUs (AMD EPYC, Intel Xeon).", "screened hybrid single point in our DFT code (75 atoms): 20 s on one H200.", "screened hybrid single point with a search for a lower electronic state in our DFT code, 3 runs (76 atoms): 28 to 61 s each on one H100.", "rev-vdW-DF2 single point in our DFT code (75 atoms): 12 s on 16 vCPUs (AMD EPYC).", "rev-vdW-DF2 relaxation with a search for a lower electronic state in our DFT code, 3 runs (76 atoms): 24 to 132 s each on 16 vCPUs (AMD EPYC, Intel Xeon).", "r²SCAN+rVV10 spin–orbit single point in our DFT code (75 atoms): 12 s on one H200.", "r²SCAN+rVV10 spin–orbit single point with a search for a lower electronic state in our DFT code, 3 runs (76 atoms): 14 to 21 s each on one H100."]}